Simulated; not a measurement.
{"formula": "Y2TaMnSi2", "space_group": "P-4m2", "property": "magnetocrystalline anisotropy and orbital moments", "method": {"name": "r²SCAN with spin–orbit coupling, in the projected form, by second variation, summed by tetrahedra", "program": "dft", "known_error": "On 20 ferromagnetic metals in our tests, given their measured structures and orders, it had the measured easy direction for 16 and the anisotropy constant within a factor of two for 10, but another order can reverse its sign. r²SCAN has no unique form for spins that can tilt. On 60 random magnets with small cells, in the DFT code but with smearing, older PAW data and coarser k-meshes, the spin–orbit part in its multicollinear form, which we trust less, differed from the projected form's by a median of 21%, and had the other sign for 6. In the projected form, second variation came within 10% of self-consistent runs for 56 of the 58 of those that had both."}, "notes": ["The anisotropy field is 2K/M, the magnetic hardness is √(K/μ₀M²), and the bound on the energy product is for a coercivity as large as that field.", "With so heavy an element, second variation can be a third off a self-consistent result.", "The anisotropy is for 0 K, and includes the dipolar energy. We haven't tested the orbital moments against measurements.", "The remaining notes are on the crystal's structure and ground state.", "r²SCAN can give a metal moments that are too large, or that the real one lacks, and can choose the wrong order."], "structure": {"cell": {"a": 3.971, "c": 7.556}, "sites": [["Y", "2g", 0, 0.5, 0.3463], ["Ta", "1a", 0, 0, 0], ["Mn", "1b", 0.5, 0.5, 0], ["Si", "2g", 0, 0.5, 0.7718]], "relaxed_in": "r²SCAN", "starting_structure": "a calculated one from the Open Quantum Materials Database"}, "values": {"anisotropy_constant_MJ_per_m3": 1.11, "anisotropy_energy_meV_per_magnetic_atom": 0.82, "easy_axis": "c", "direction_is_clear_of_the_k_point_error": true, "anisotropy_field_T": 8.7, "magnetic_hardness_parameter": 3.7, "bound_on_the_energy_product_kJ_per_m3": 20, "spin_magnetisation_T": 0.32, "orbital_moments_μB": {"spins along c": {"Y": -0.004, "Ta": -0.035, "Mn": 0.037}, "spins along a": {"Y": 0.002, "Ta": -0.005, "Mn": 0.003}}}, "ground_state": {"method": "r²SCAN", "program": "dft", "energy_above_hull_meV_per_atom": 62, "magnetic_order": "ferromagnetic"}, "notes_on_the_results": {"notes": ["Spin–orbit coupling is added to the collinear state by second variation. In r²SCAN the spin moments within atomic spheres are Y 0.12, Ta −0.35, Mn 3.18, Si −0.05 μB. The magnetic atoms are taken to be those of Mn.", "The easy axis is c. Spins at right angles to it, along a, cost 0.82 meV per magnetic atom more, so K = 1.11 MJ/m³, to within about 0.06 from the k-points and how they are summed.", "In meV per magnetic atom, the energy along a less that along c is made of +0.80 from spin–orbit coupling in second variation with smearing, +0.02 from removing the smearing and +0.00 from the dipolar fields between the atoms (without a sample's shape). Half the change in each element's spin–orbit energy is Y +0.09, Ta +0.59, Mn +0.14, Si +0.02. That splits what two elements cause together equally between them, and would add up to the first part if second order were exact.", "Orbital moments are means over a site's atoms, projected on orthogonalised (Löwdin) atomic orbitals, in second variation, and positive where parallel to the atom's spin.", "The dipolar part is summed over the spin density of the run without spin–orbit coupling. It leaves out each atom's field on itself, taking an atom to be all the points that lie nearest to it. With touching spheres as the atoms, it would be +0.01 meV per magnetic atom, in place of +0.00.", "In its projected form, r²SCAN sees the spin density only along the direction that is being tested, so a tilt of the spins away from that direction has no exchange field.", "The finest k-mesh has 11,664 points. The directions' energies are summed on it by tetrahedra, which have no smearing but converge more slowly with the k-mesh. The density, the spin and orbital moments and the elements' shares have a Gaussian smearing of 0.1 eV. The PAW data and the cutoff, of 528 eV, are the defaults of the DFT code."]}, "run_times": {"this_property": ["r²SCAN single point (6 atoms, 432 k-points, spin-polarised): 27 s on 4 vCPUs (Intel Xeon).", "NumPy and SciPy, dipolar sum over the spin density: 3 s on 4 vCPUs (Intel Xeon).", "r²SCAN single point with force-theorem magnetic anisotropy, continued from the converged state, 2 runs (6 atoms, 432 k-points, spin-polarised): 2.7 min (3,456-point k-mesh for the non-self-consistent bands) and 5.5 min (11,664-point k-mesh for the non-self-consistent bands) on 4 vCPUs (Intel Xeon).", "Together these used 35 vCPU-minutes."]}}